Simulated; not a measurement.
{"formula": "Na2Cr3Te2Se4", "space_group": "C2/m", "property": "band gap", "method": {"name": "HSE06, without phonons or spin–orbit coupling", "program": "dft", "known_error": "In our tests HSE06 left no gap in two magnets that are measured to have one of about 1 eV or more."}, "notes": ["The calculation keeps the crystal's symmetry, so it could miss a gap that needs orbitals or charges to order, or atoms to pair.", "The remaining notes are on the crystal's structure and ground state.", "Without a U, r²SCAN can turn an insulating sulfide or selenide with moments into a metal, as r²SCAN did GaV₄S₈ in our tests, though most such metals had no gap in HSE06 either.", "r²SCAN can give a metal moments that are too large, or that the real one lacks, and can choose the wrong order."], "caution": "The crystal's structure or ground state is in some doubt; see the notes after the results.", "values": {"band_gap_eV": 0.0}, "structure": {"cell": {"a": 6.501, "b": 11.159, "c": 7.356, "beta": 102.9}, "sites": [["Na", "4g", 0, 0.1951, 0], ["Cr", "2c", 0, 0, 0.5], ["Cr", "4h", 0, 0.3266, 0.5], ["Te", "4i", 0.2819, 0, 0.2724], ["Se", "8j", 0.2186, 0.1644, 0.693]], "relaxed_in": "r²SCAN", "starting_structure": "a calculated one, made by putting other elements into a structure from the Materials Project or the Crystallography Open Database and relaxing it with the learned potential PET-OMat"}, "ground_state": {"method": "r²SCAN", "program": "dft", "energy_above_hull_meV_per_atom": 42, "band_gap_eV": 0.0, "band_gap_with_spin_orbit_eV": 0.0, "magnetic_order": "ferromagnetic", "kind_of_order_is_decided_in_this_method": false}, "notes_on_the_results": {"notes": ["Neither spin has a gap at the Fermi level in HSE06.", "The remaining notes are on the crystal's structure and ground state.", "The magnetic order is undecided, since the lowest states are too close to rank with confidence."]}, "run_times": {"this_property": ["HSE06 single point with band energies, 2 runs (11 atoms, 63 k-points, spin-polarised): 65 s (bands at 8 k-points) and 2.3 min (bands at 9 k-points) on 16 vCPUs.", "PBEsol+U single point, 6 runs (11 atoms, 12 k-points, spin-polarised): 7 to 17 s each on 4 vCPUs (Intel Xeon), summing to 65 s.", "PBEsol+U search for the lowest filling of the orbitals (11 atoms, 12 k-points, spin-polarised, light settings): 14 s on 4 vCPUs (Intel Xeon).", "Together these used 59 vCPU-minutes."]}}